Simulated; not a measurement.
{"formula": "PbMoO4", "space_group": "I4_1/a", "property": "the optical frequencies, with the atoms that move in each", "method": {"name": "lattice dynamics at Γ, starting from the crystal as relaxed in PBE+D3", "program": "our DFT code", "run_in": "PBE+D3", "as_run": ["Our DFT code calculated the vibrations at Γ by perturbation theory in PBE+D3, for the relaxed crystal."], "in_general": "The harmonic frequencies at the zone centre of the primitive cell are calculated in the ground state's own method and magnetic order, for a metal or an insulator. They leave out the longitudinal shift, anharmonicity and the rest of the zone, so they can't show that a crystal is stable. Against 15 or more crystals' measurements, r²SCAN's and HSE06's highest frequency was typically 2 or 3% off, more if soft. Our DFT code gives the force constants, or VASP the forces on displaced atoms, from which our own scripts take them. The scripts impose the crystal's symmetry and the acoustic sum rule, and find the modes."}, "notes": ["Our DFT code calculated the vibrations at Γ by perturbation theory in PBE+D3, for the relaxed crystal."], "caution": "Some of these results are doubtful; see the notes after them.", "values": {"lowest_optical_vibration_at_Γ_in_cm⁻¹": 61, "highest_vibration_at_Γ_without_the_longitudinal_shift_in_cm⁻¹": 862}, "structure": {"origin_choice": 2, "cell": {"a": 5.463, "c": 12.155}, "sites": [["Pb", "4a", 0, 0.25, 0.125], ["Mo", "4b", 0, 0.25, 0.625], ["O", "16f", 0.138, 0.0153, 0.706]], "relaxed_in": "PBE+D3", "starting_structure": "a measured one from the Crystallography Open Database"}, "notes_on_the_results": {"notes": ["Optical vibrations at Γ in cm⁻¹, each with the element that has the largest share of its kinetic energy: 61 (×2, 97% Pb), 69 (43% Pb), 71 (99% Pb), 81 (70% Mo), 86 (×2, 39% Pb), 106 (×2, 95% O), 109 (×2, 49% Mo), 170 (100% O), 192 (×2, 82% O), 210 (100% O), 251 (85% O), 290 (×2, 81% O), 308 (100% O), 308 (100% O), 344 (96% O), 348 (×2, 92% O), 362 (96% O), 377 (100% O), 746 (×2, 77% O), 750 (81% O), 752 (×2, 76% O), 770 (75% O), 861 (100% O), 862 (100% O). In a polar crystal these are the transverse frequencies.", "Each element's frequency in cm⁻¹, if one of its atoms moved in every primitive cell, all in step, with the other atoms held, as a root mean square over sites and directions: Pb 66, Mo 384 and O 468. The root mean square of all the frequencies at Γ, with the three acoustic ones as zero, is 414 cm⁻¹."], "on_the_method": {"caveats": ["D3's coefficients change steeply with this crystal's size, which may have given it a false cell, energy, modulus or magnetic order."]}}, "run_times": {"this_calculation": ["Our DFT code, PBE+D3 DFPT Γ-point phonons with their ground state (12 atoms, 75 k-points): 25 s on 16 vCPUs (Intel Xeon)."]}}